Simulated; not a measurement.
{"formula": "RbKFeCl4", "space_group": "P2_1", "property": "electric field gradients and quadrupole couplings", "method": {"name": "r²SCAN+U+rVV10 (U = 2.5 eV on Fe)", "program": "dft", "known_error": "In our tests on 74 crystals, none a known magnet or with a U, 83 quadrupole couplings lay typically 10% from the measured ones, but small ones can be far off, and in four salts with nearly degenerate d orbitals Fe's Mössbauer splittings were mostly 1.6 to 3 times too large."}, "notes": ["The gradients are for atoms at rest. Vzz is the tensor's principal value of largest size. A coupling is the size of eQVzz/h, for the isotope's tabulated quadrupole moment Q (Stone, IAEA, INDC(NDS)-0833, 2021). A site's number counts its element's sites in the structure's order.", "The gradients are those of the magnetic state, whose order, uneven filling of the orbitals or slight distortion can give a site a gradient or an asymmetry that the structure's symmetry forbids. Where it makes a site's atoms differ, the largest is given. An NQR line leaves out the hyperfine field of that order, which would split it.", "The remaining notes are on the crystal's structure and ground state.", "In our tests on five chlorides and bromides, the gap in r²SCAN with a U was up to 1.5 eV too narrow.", "r²SCAN+U+rVV10 can choose the wrong magnetic order, or give one to a crystal that really has none.", "With a U, an order of the d orbitals can distort a crystal far more than it really does."], "caution": "The crystal's structure or ground state is in some doubt; see the notes after the results.", "values": {"sites": {"Rb": {"Vzz_1e21_V_per_m2": -1.57, "asymmetry": 0.03, "isotope": "87Rb", "quadrupole_coupling_size_MHz": 5.06, "highest_NQR_line_MHz": 2.53}, "K": {"Vzz_1e21_V_per_m2": -0.94, "asymmetry": 0.21, "isotope": "39K", "quadrupole_coupling_size_MHz": 1.37, "highest_NQR_line_MHz": 0.689}, "Fe": {"Vzz_1e21_V_per_m2": 18.9, "asymmetry": 0.12}, "Cl1": {"Vzz_1e21_V_per_m2": 7.47, "asymmetry": 0.14, "Vzz_axis": "towards a neighbouring Fe", "isotope": "35Cl", "quadrupole_coupling_size_MHz": 14.8, "highest_NQR_line_MHz": 7.4}, "Cl2": {"Vzz_1e21_V_per_m2": 7.58, "asymmetry": 0.24, "Vzz_axis": "towards a neighbouring Fe", "isotope": "35Cl", "quadrupole_coupling_size_MHz": 15.0, "highest_NQR_line_MHz": 7.56}, "Cl3": {"Vzz_1e21_V_per_m2": 6.13, "asymmetry": 0.37, "Vzz_axis": "towards a neighbouring Fe", "isotope": "35Cl", "quadrupole_coupling_size_MHz": 12.1, "highest_NQR_line_MHz": 6.19}, "Cl4": {"Vzz_1e21_V_per_m2": 6.08, "asymmetry": 0.3, "Vzz_axis": "towards a neighbouring Fe", "isotope": "35Cl", "quadrupole_coupling_size_MHz": 12.0, "highest_NQR_line_MHz": 6.1}}}, "structure": {"cell": {"a": 7.002, "b": 7.038, "c": 8.862, "beta": 109.01}, "sites": [["Rb", "2a", 0.2266, 0, 0.4312], ["K", "2a", 0.2861, 0.9988, 0.9474], ["Fe", "2a", 0.2721, 0.5174, 0.1927], ["Cl", "2a", 0.0852, 0.5703, 0.9299], ["Cl", "2a", 0.089, 0.5161, 0.3667], ["Cl", "2a", 0.4859, 0.2574, 0.2466], ["Cl", "2a", 0.4881, 0.2609, 0.7475]], "relaxed_in": "r²SCAN+U+rVV10 (U = 2.5 eV on Fe)", "starting_structure": "a calculated one from the Alexandria database"}, "ground_state": {"method": "r²SCAN+U+rVV10", "program": "dft", "energy_above_hull_meV_per_atom": 35, "magnetic_order": "antiferromagnetic", "kind_of_order_is_decided_in_this_method": false}, "notes_on_the_results": {"notes": ["By Löwdin's projections, Cl1's p orbital along the axis of Vzz holds 1.82 electrons, and the two across it 1.94 each on average; Cl2's p orbital along the axis of Vzz holds 1.82 electrons, and the two across it 1.94 each on average; Cl3's p orbital along the axis of Vzz holds 1.83 electrons, and the two across it 1.94 each on average. These counts move charge from anions to cations, so they compare only between sites with like neighbours, and to about 0.03 electron. In our tests an imbalance of under 0.2 electron followed the gradient poorly.", "The remaining notes are on the crystal's structure and ground state.", "The crystal's relaxation began in space group P2_1/m with 14 atoms in the primitive cell, and didn't keep that symmetry.", "The magnetic order is undecided, since the lowest states are too close to rank with confidence.", "The electrons with a U may settle in several states, and this is the lowest that a search found in this cell."]}, "run_times": {"this_property": ["r²SCAN+U+rVV10 single point with electric field gradients (14 atoms, 96 k-points, spin-polarised): 98 s on 16 vCPUs (Intel Xeon).", "r²SCAN+U+rVV10 single point (14 atoms, 96 k-points, spin-polarised): 1.9 min on 16 vCPUs (Intel Xeon).", "Together these used 57 vCPU-minutes."]}}